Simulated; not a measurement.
{"formula": "Ag2TeSeS2", "space_group": "Cc", "property": "elastic stiffness", "method": {"name": "r²SCAN, from the stresses under strains of about 1% with the atoms relaxed, at 0 K", "program": "dft", "known_error": "In our tests of r²SCAN on semiconductors and insulators without moments, the bulk modulus was typically 6% from the measured one (167 crystals), and the shear modulus 4%, mostly too high (57)."}, "notes": ["The constants are the independent ones, in Voigt's notation, with x along a and y in the plane of a and b.", "The first three moduli are a polycrystal's, as Hill's means of Reuss's and Voigt's bounds, and they give the sound speeds and the Debye temperature. The hydrostatic bulk modulus is a single crystal's, in the limit of zero pressure. The minimum conductivity is Cahill's estimate of what vibrations alone would carry in the same solid fully disordered, at high temperature, and isn't the crystal's.", "An elastically stable crystal can still have unstable vibrations.", "The values leave out spin–orbit coupling.", "The remaining notes are on the crystal's structure and ground state.", "r²SCAN puts Cu's and Ag's filled d levels too high, so such a compound's gap is typically 0.6 to 1.1 eV too narrow, and can close."], "caution": "Some of these results are doubtful; see the notes after them.", "values": {"bulk_modulus_GPa": 28.0, "shear_modulus_GPa": 11.7, "young_modulus_GPa": 30.9, "poisson_ratio": 0.32, "elastically_stable": true, "elastic_constants_GPa": {"C11": 53.3, "C12": 26.1, "C13": 15.3, "C22": 65.8, "C23": 22.5, "C33": 37.5, "C44": 11.9, "C55": 9.8, "C66": 15.6, "C15": 2.8, "C25": -5.9, "C35": -10.0, "C46": -4.5}, "density_g_per_cm3": 5.5, "hydrostatic_bulk_modulus_GPa": 24.4, "bulk_modulus_bounds_GPa": [24.4, 31.6], "shear_modulus_bounds_GPa": [9.9, 13.6], "universal_anisotropy_index": 2.2, "bulk_over_shear_modulus": 2.39, "young_moduli_along_x_y_z_GPa": [35.0, 45.3, 20.0], "linear_compressibilities_along_x_y_z_per_TPa": [5.92, 5.67, 29.3], "longitudinal_sound_speed_km_per_s": 2.82, "transverse_sound_speed_km_per_s": 1.46, "mean_sound_speed_km_per_s": 1.64, "debye_temperature_K": 168, "minimum_lattice_thermal_conductivity_W_per_m_K": 0.38}, "structure": {"cell": {"a": 6.891, "b": 11.704, "c": 7.999, "beta": 114.38}, "sites": [["Ag", "4a", 0, 0.0233, 0], ["Ag", "4a", 0.0438, 0.3038, 0.5671], ["Te", "4a", 0.0245, 0.355, 0.0445], ["Se", "4a", 0.4741, 0.3, 0.7472], ["S", "4a", 0.4052, 0.3791, 0.1931], ["S", "4a", 0.4151, 0.0168, 0.159]], "relaxed_in": "r²SCAN", "starting_structure": "a calculated one from the Open Quantum Materials Database"}, "ground_state": {"method": "r²SCAN", "program": "dft", "energy_above_hull_meV_per_atom": 1, "magnetic_order": "none"}, "notes_on_the_results": {"notes": ["The crystal is so anisotropic that its polycrystal's shear modulus, and what follows from that, is only a rough guide."]}, "run_times": {"this_property": ["r²SCAN relaxation in a fixed cell for the elastic constants, 9 runs (12 atoms, 63 k-points): from 19 s (4 steps) to 42 s (6 steps) on 16 vCPUs (AMD EPYC), summing to 4.4 min."]}}